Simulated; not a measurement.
{"formula": "Pt3Ge", "space_group": "I4/mcm", "property": "Seebeck coefficient against doping and temperature", "of": {"carriers": "holes"}, "method": {"name": "Boltzmann equation at a constant relaxation time, on HSE06's bands with spin–orbit coupling, as our own script fitted them to its levels and r²SCAN's", "program": "The DFT code and BoltzTraP2 26.3.1", "known_error": "In our tests on five undoped semimetals at 300 K, it had the wrong sign in two, and missed the measured coefficients by 8 to 79 μV/K, while it gave another, Fe₂VAl, a false gap of about 1 eV. Our only test on a doped crystal whose bands overlap by over 0.1 eV in r²SCAN was Cu₃SbSe₄, which is really a semiconductor, and there it missed measured coefficients by up to 370 μV/K."}, "notes": ["BoltzTraP2 interpolated the bands from 718 k-points that symmetry leaves distinct, and misses further points near the edges by about 2 meV.", "Each mass is that of one parabolic band with as many holes and the same conductivity or Seebeck coefficient. Those are of the holes alone, and count the undoped crystal's own among them.", "The values without an axis are for grains of all orientations side by side.", "While one sign of carrier conducts, the coefficient depends on how the relaxation time changes with energy, and not on its length. The second set of values has scattering in proportion to the density of states, which in doped crystals missed measurements by more, nearly always falling short, and sometimes had the wrong sign. Among undoped semimetals it had the measured sign in CoSi, NbP, NbAs and TaAs, but on r²SCAN's bands not in Fe₂VAl.", "Doping only moves the Fermi level in the static crystal's bands, which is crude at 10²¹ per cm³. Phonon drag and polarons are left out, and whether the crystal can be so doped or so heated isn't calculated.", "The remaining notes are on the crystal's structure and ground state.", "A real form can lie above another if it is made at high pressure or temperature. DFT can also misrank two forms, as r²SCAN puts rutile above anatase, and hcp Co above bcc."], "caution": "Some of these results are doubtful; see the notes after them.", "values": {"net_doping_per_cm3": [1e+18, 1e+19, 1e+20, 1e+21], "seebeck_coefficient_microvolt_per_K": {"300 K": [50, 52, 63, 62], "600 K": [37, 38, 53, 90], "900 K": [23, 24, 34, 86]}, "seebeck_coefficient_with_scattering_by_density_of_states_microvolt_per_K": {"300 K": [-56, -56, -54, 8], "600 K": [-49, -49, -51, -29], "900 K": [-43, -43, -45, -44]}, "seebeck_coefficient_by_axis_microvolt_per_K": {"a": {"300 K": [57, 59, 70, 63], "600 K": [33, 34, 51, 93], "900 K": [14, 15, 26, 86]}, "c": {"300 K": [40, 41, 52, 59], "600 K": [44, 45, 56, 84], "900 K": [40, 41, 49, 85]}}, "conductivity_over_relaxation_time_1e18_per_ohm_m_s": {"300 K": [29, 29, 33, 70], "600 K": [38, 38, 40, 67], "900 K": [50, 50, 51, 68]}, "conductivity_over_relaxation_time_by_axis_1e18_per_ohm_m_s": {"a": {"300 K": [26, 26, 30, 67], "600 K": [36, 36, 37, 64], "900 K": [49, 49, 50, 65]}, "c": {"300 K": [35, 35, 38, 78], "600 K": [43, 43, 45, 74], "900 K": [52, 52, 54, 73]}}, "undoped_seebeck_coefficient_microvolt_per_K": {"300 K": 50, "600 K": 37, "900 K": 23}, "undoped_seebeck_coefficient_with_scattering_by_density_of_states_microvolt_per_K": {"300 K": -56, "600 K": -49, "900 K": -43}, "undoped_seebeck_coefficient_by_axis_microvolt_per_K": {"a": {"300 K": 57, "600 K": 32, "900 K": 14}, "c": {"300 K": 40, "600 K": 44, "900 K": 40}}, "undoped_conductivity_over_relaxation_time_1e18_per_ohm_m_s": {"300 K": 29, "600 K": 38, "900 K": 50}, "undoped_conductivity_over_relaxation_time_by_axis_1e18_per_ohm_m_s": {"a": {"300 K": 26, "600 K": 36, "900 K": 49}, "c": {"300 K": 35, "600 K": 43, "900 K": 52}}, "undoped_carriers_of_each_sign_per_cm3": {"300 K": 1.7e+20, "600 K": 2.6e+20, "900 K": 4.1e+20}, "fermi_level_below_the_valence_band_top_eV": {"300 K": [0.04, 0.04, 0.05, 0.13], "600 K": [0.01, 0.01, 0.02, 0.11], "900 K": [-0.02, -0.02, -0.01, 0.09]}, "conductivity_mass_in_electron_masses": {"300 K": [0.37, 0.38, 0.39, 0.47], "600 K": [0.47, 0.47, 0.48, 0.55], "900 K": [0.58, 0.59, 0.59, 0.65]}, "seebeck_mass_in_electron_masses": {"300 K": [2.5, 2.5, 2.6, 2.8], "600 K": [2.7, 2.7, 2.7, 2.7], "900 K": [2.6, 2.6, 2.6, 2.5]}, "highest_power_factor_over_relaxation_time_1e10_W_per_m_K2_s": {"300 K": 27, "600 K": 54, "900 K": 50}, "doping_at_that_power_factor_per_cm3": {"300 K": 8e+20, "600 K": 1e+21, "900 K": 1e+21}, "seebeck_coefficient_at_that_power_factor_microvolt_per_K": {"300 K": 66, "600 K": 90, "900 K": 86}, "overlap_of_these_bands_eV": 0.27}, "structure": {"cell": {"a": 5.531, "c": 7.989}, "sites": [["Pt", "4a", 0, 0, 0.25], ["Pt", "8h", 0.1914, 0.6914, 0], ["Ge", "4b", 0, 0.5, 0.25]], "relaxed_in": "r²SCAN", "starting_structure": "a calculated one from the Materials Project"}, "ground_state": {"method": "r²SCAN", "program": "dft", "energy_above_hull_meV_per_atom": 13, "magnetic_order": "none"}, "notes_on_the_results": {"notes": ["The bands are r²SCAN's, corrected by a fit to HSE06's own levels at 48 k-points. Near the edges the fit misses a point that is left out of it by about 13 meV, on average.", "The bands have an overlap of 0.27 eV, against an overlap of 0.26 eV in r²SCAN with spin–orbit coupling. A narrow gap or an overlap can change much with the method, and these results with it. HSE06 was made self-consistent on a thin k-mesh, which can widen a narrow gap by about 0.05 eV.", "Within 0.3 eV of their top, the valence bands have maxima at a point near k = (0.26, 0, 0.36) (8 valleys), at a point near k = (0.11, 0.11, 0) (4 valleys, 0.01 eV lower), at a point near k = (0, 0, 0.56) (2 valleys, 0.05 eV lower) and at the zone-boundary point k = (0.5, 0.5, 0) (2 valleys, 0.08 eV lower). Here k is in the reciprocal axes of the conventional cell. Valleys with a barrier of under 15 meV between them count as one.", "If the real crystal has a gap, even HSE06 may leave it too narrow or closed, since the structure was relaxed without one, which can move the bonds that set it.", "The undoped crystal's own electrons and holes change the coefficient by 10 μV/K or more up to 10²¹ per cm³ at 300 K, up to 10²¹ at 600 K and up to 10²¹ at 900 K, and the second set's often at heavier doping and lower temperature too. Those values hang on the overlap, and on giving electrons and holes the same relaxation time.", "The undoped values hang on the overlap, and the coefficient above all on the assumption that electrons and holes have the same relaxation time. At 300, 600 and 900 K the two sets disagree even in its sign, so the bands alone don't settle it.", "The highest power factor is sought among the dopings of 10¹⁷ to 10²¹ per cm³ that give the coefficient the carriers' own sign, and leave the Fermi level within 0.5 eV of the overlap. At 600 and 900 K it is still rising at one of those limits. At 300, 600 and 900 K its coefficient is under 100 μV/K in size, so the carriers' own conduction of heat would leave a poor thermoelectric.", "The remaining notes are on the crystal's structure and ground state.", "Another structure of this formula, one built by analogy with a form of Pt₃Si, in space group C2/m, lies 11 meV per atom below the crystal.", "Spin–orbit coupling takes the ground state's density of states at the Fermi level from 0.17 to 0.20 per eV per atom."]}, "run_times": {"this_property": ["r²SCAN+SOC single point with band energies, 14 runs (8 atoms, 432 k-points): from 19 s (bands at 6 k-points) to 74 s (bands at 40 k-points) on 16 vCPUs, summing to 9.4 min.", "Gaussian-process model of a hybrid's correction to the bands, 4 runs: 2 to 3 s each on 4 vCPUs (AMD EPYC), summing to 11 s.", "HSE06+SOC single point with band energies, 3 runs (8 atoms, 3×3×3 k-mesh, light settings): from 2.6 min (bands at 12 k-points) to 6.4 min (bands at 18 k-points) on 16 vCPUs (AMD EPYC), summing to 12 min.", "BoltzTraP2, band interpolation and Boltzmann transport (8 atoms, 8 bands, 718 irreducible k-points): 28 s on 4 vCPUs (AMD EPYC).", "BoltzTraP2, band interpolation and search for valleys (8 atoms, 8 bands, 718 irreducible k-points): 23 s on 4 vCPUs (AMD EPYC).", "Together these used 5.9 vCPU-hours."]}}